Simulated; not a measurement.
{"formula": "BPSe4", "space_group": "I222", "property": "phonon spectrum", "method": {"name": "harmonic phonons by finite displacements in r²SCAN+rVV10", "program": "The DFT code for the forces and phonopy 4.13 for the interpolation, with our own scripts for the force constants and sums", "known_error": "In our tests of r²SCAN on insulators without moments, the highest optical frequency at Γ, without any longitudinal shift, was typically 1.3% from the measured one (91 crystals) and the entropy at 298 K 1.2% (62), with nine in ten within about 6 and 4%, but one soft polar mode was 30% too low."}, "notes": ["The force constants are from frozen waves at 5 distinct wavevectors, on a superlattice that is at least 11 Å across.", "The LO–TO splitting is from Born charges and ε∞ found by perturbation theory with r²SCAN.", "The optical frequencies at Γ are without the shift of the longitudinal modes.", "The sums over the modes are given whether or not the crystal survives to each temperature, and leave out anharmonicity and thermal expansion.", "An instability between the calculated wavevectors could be missed, as could a weak one to a uniform strain.", "The Debye temperature is that of a Debye spectrum with the same mean frequency, and can lie far from the usual one, which rests on the sound waves.", "A negative frequency is an imaginary one.", "Wavevectors q are in the reciprocal axes of the conventional cell.", "The remaining notes are on the crystal's structure and ground state.", "The gap in r²SCAN+rVV10 is typically 20 to 30% too narrow, by our tests."], "caution": "Some of these results are doubtful; see the notes after them.", "structure": {"cell": {"a": 5.628, "b": 6.115, "c": 8.732}, "sites": [["B", "2a", 0, 0, 0], ["P", "2b", 0.5, 0, 0], ["Se", "8k", 0.2314, 0.1993, 0.1213]], "relaxed_in": "r²SCAN+rVV10", "starting_structure": "a calculated one from the Alexandria database"}, "values": {"has_imaginary_modes": null, "highest_frequency_cm-1": 661, "optical_frequencies_at_gamma_cm-1": [56, 88, 110, 126, 141, 142, 210, 214, 256, 395, 399, 436, 555, 584, 648], "highest_longitudinal_frequency_at_gamma_cm-1": 661, "frequencies_at_zone_boundary_cm-1": {"q = (0, 1/2, 1/2)": [13, 25, 44, 56, 83, 105, 119, 135, 143, 211, 216, 258, 396, 402, 436, 557, 590, 654], "q = (0, 0, 1)": [26, 43, 54, 56, 88, 102, 110, 129, 136, 212, 216, 261, 396, 400, 439, 557, 594, 659], "q = (1/2, 0, 1/2)": [39, 41, 66, 76, 87, 93, 144, 145, 151, 152, 233, 255, 409, 421, 500, 567, 587, 636], "q = (1/2, 1/2, 0)": [47, 47, 66, 75, 88, 90, 144, 146, 151, 152, 232, 255, 413, 422, 492, 574, 589, 628]}, "dispersion_cm-1": {"(ζ, 0, 0)": {"ζ = 0": [0, 0, 0, 56, 88, 110, 126, 141, 142, 210, 217, 256, 395, 399, 495, 555, 584, 661], "ζ = 1/4*": [20, 30, 63, 83, 88, 97, 106, 143, 149, 188, 228, 256, 401, 411, 500, 561, 584, 650], "ζ = 1/2*": [36, 41, 70, 82, 83, 89, 144, 145, 150, 153, 233, 256, 409, 421, 500, 568, 586, 637], "ζ = 3/4*": [51, 53, 55, 80, 85, 91, 98, 137, 146, 191, 229, 257, 403, 410, 468, 562, 592, 648], "ζ = 1": [26, 43, 54, 56, 88, 102, 110, 129, 136, 212, 216, 261, 396, 400, 439, 557, 594, 659]}, "(0, ζ, 0)": {"ζ = 0": [0, 0, 0, 56, 88, 110, 126, 141, 142, 210, 214, 256, 395, 402, 436, 555, 591, 648], "ζ = 1/4*": [9, 23, 27, 52, 85, 110, 124, 140, 141, 211, 214, 256, 395, 402, 436, 555, 590, 650], "ζ = 1/2*": [19, 39, 44, 45, 83, 107, 119, 136, 140, 212, 216, 258, 396, 401, 436, 557, 591, 654], "ζ = 3/4*": [24, 42, 51, 52, 87, 104, 112, 131, 137, 212, 216, 260, 396, 401, 438, 557, 593, 657], "ζ = 1": [26, 43, 54, 56, 88, 102, 110, 129, 136, 212, 216, 261, 396, 400, 439, 557, 594, 659]}, "(0, 0, ζ)": {"ζ = 0": [0, 0, 0, 56, 88, 110, 126, 142, 142, 210, 214, 256, 396, 399, 436, 558, 584, 648], "ζ = 1/4*": [-10, 20, 22, 55, 88, 109, 124, 140, 141, 210, 214, 256, 396, 399, 436, 558, 586, 649], "ζ = 1/2*": [4, 37, 37, 53, 88, 106, 118, 136, 139, 211, 215, 258, 396, 399, 438, 557, 589, 654], "ζ = 3/4*": [20, 43, 49, 54, 88, 103, 112, 131, 137, 212, 216, 260, 396, 400, 438, 557, 592, 657], "ζ = 1": [26, 43, 54, 56, 88, 102, 110, 129, 136, 212, 216, 261, 396, 400, 439, 557, 594, 659]}}, "density_of_states": {"bin_width_cm-1": 40, "percent_of_modes": [5, 16, 16, 13, 3, 7, 6, 0, 0, 2, 10, 3, 2, 2, 9, 2, 3]}, "mean_frequency_cm-1": 252, "mean_frequency_by_element_cm-1": {"B": 557, "P": 381, "Se": 144}, "debye_temperature_of_the_mean_frequency_K": 484, "widest_gap_cm-1": 134, "branch_groups": [{"branches": 11, "range_cm-1": [0, 233], "kinetic_energy_percent": {"Se": 93}}, {"branches": 1, "range_cm-1": [255, 261], "kinetic_energy_percent": {"Se": 100}}, {"branches": 2, "range_cm-1": [395, 422], "kinetic_energy_percent": {"P": 73, "Se": 18}}, {"branches": 1, "range_cm-1": [436, 502], "kinetic_energy_percent": {"P": 77, "Se": 16}}, {"branches": 1, "range_cm-1": [555, 574], "kinetic_energy_percent": {"B": 85}}, {"branches": 1, "range_cm-1": [584, 594], "kinetic_energy_percent": {"B": 84}}, {"branches": 1, "range_cm-1": [627, 661], "kinetic_energy_percent": {"B": 90}}], "zero_point_energy_meV_per_atom": 46.9, "vibrational_free_energy_meV_per_atom": {"50 K": 46, "100 K": 41, "200 K": 22, "298 K": -7, "600 K": -133, "1000 K": -358}, "vibrational_entropy_J_per_K_mol_atoms": {"50 K": 5.6, "100 K": 12.9, "200 K": 23.8, "298 K": 31.7, "600 K": 47.6, "1000 K": 59.9}, "isochoric_heat_capacity_J_per_K_mol_atoms": {"50 K": 7.9, "100 K": 13.0, "200 K": 18.4, "298 K": 21.1, "600 K": 23.8, "1000 K": 24.5}, "isochoric_specific_heat_at_298_K_J_per_g_K": 0.355, "mean_on_site_force_constant_N_per_m": {"B": 208, "P": 304, "Se": 151}, "rms_displacement_along_one_axis_at_298_K_Å": null, "rms_displacement_along_one_axis_at_0_K_Å": null, "rms_displacement_by_axis_at_298_K_Å": null}, "ground_state": {"method": "r²SCAN+rVV10", "program": "dft", "energy_above_hull_meV_per_atom": 65, "magnetic_order": "none"}, "notes_on_the_results": {"notes": ["No mode is imaginary at the wavevectors that were calculated. Between them the interpolation dips to 11i cm⁻¹ in a few modes, which is probably its own error. Calculated directly at q = (0, 0, 1/3), where it gave 10i, the lowest mode is 12 cm⁻¹.", "The zone's boundary is listed only where a wave doubles the cell. The softest mode there has 88% of its kinetic energy on Se, and moves the atoms mostly along a.", "The displacements are unsettled and may be far off, and the sums at 50 to 200 K are less sure than the rest, since they rest on the longest waves, which the interpolation makes too soft.", "A mode at Γ or on the zone's boundary is too soft, beside the calculation's noise, to be sure of its frequency or that it's real.", "The dispersion's lines are in the reciprocal axes of the conventional cell, and run from Γ up to the wave that doubles the primitive cell. A point with * is interpolated, which is least sure for the lowest branches, and can make a real mode imaginary. At ζ = 0 the longitudinal modes have their shift for that direction. Here the interpolation may well make the lowest modes too soft."]}, "run_times": {"this_property": ["r²SCAN+rVV10 single point, 12 runs (6 atoms): from 23 s (180 k-points) to 53 s (192 k-points) on 4 vCPUs (Intel Xeon), summing to 9.4 min.", "r²SCAN+rVV10 single point, 38 runs: from 13 s to 59 s (both of those: 12 atoms, 96 k-points) on 16 vCPUs, summing to 15 min.", "r²SCAN DFPT permittivity and Born charges with their ground state (6 atoms, 144 k-points, further k-points of its own for the field's response): 18 s on 16 vCPUs (Intel Xeon).", "phonopy, phonon spectrum and thermal properties from given force constants (6 atoms): 2 s on 4 vCPUs (Intel Xeon).", "phonopy, phonon density of states from given force constants (6 atoms): 2 s on 4 vCPUs (AMD EPYC).", "phonopy, phonon dispersion from given force constants (6 atoms): 2 s on 4 vCPUs (AMD EPYC).", "Together these used 4.6 vCPU-hours."]}}